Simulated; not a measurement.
{"formula": "MnZrS3", "space_group": "P2_1/m", "property": "Bader charges", "method": {"name": "r²SCAN, with Bader's analysis of the density", "program": "our DFT code", "known_error": "In our tests on over 100 crystals, our DFT code's and VASP's mean charges of an element differed by 0.01 e in the median, and by about 0.3 e at most, in perchlorates, where our DFT code's match a calculation with all the electrons."}, "notes": ["Sites are numbered by element in the order of the structure's list, and are given only where an element's atoms differ by 0.05 e or more.", "A Bader charge is not an oxidation state: in a salt it's usually smaller, and in an alloy it also counts how the atoms share the space.", "Our own script averages the atoms' charges, and gives any maximum of the density on a bond between two like atoms of a non-metal or metalloid to those atoms.", "The remaining notes are on the crystal's structure and ground state.", "r²SCAN can choose the wrong magnetic order, or give one to a crystal that really has none."], "caution": "The crystal's structure or ground state is in some doubt; see the notes after the results.", "values": {"mean_charges_e": {"Mn": 1.29, "Zr": 2.14, "S": -1.14}, "charges_of_unlike_sites_e": {"S1": -1.2, "S2": -1.09, "S3": -1.14}, "mean_basin_volumes_Å3": {"Mn": 11.4, "Zr": 12.5, "S": 23.4}}, "structure": {"cell": {"a": 7.196, "b": 3.608, "c": 7.27, "beta": 95.43}, "sites": [["Mn", "2e", 0.1321, 0.25, 0.1737], ["Zr", "2e", 0.6193, 0.25, 0.2649], ["S", "2e", 0.1161, 0.25, 0.8229], ["S", "2e", 0.32, 0.25, 0.4756], ["S", "2e", 0.6209, 0.25, 0.8861]], "relaxed_in": "r²SCAN", "starting_structure": "a calculated one from the Alexandria database"}, "ground_state": {"method": "r²SCAN", "program": "our DFT code", "energy_above_hull_meV_per_atom": 63, "magnetic_order": "antiferromagnetic"}, "notes_on_the_results": {"notes": ["The remaining notes are on the crystal's structure and ground state.", "Without a U, the gap in r²SCAN of a compound with moments on an open d shell can be several times too narrow."]}, "run_times": {"this_property": ["Our DFT code, r²SCAN single point with Bader charges (20 atoms, 96 k-points, spin-polarised): 43 s on 16 vCPUs (AMD EPYC)."]}}